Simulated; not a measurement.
{"formula": "NaGaO2", "space_group": "Pna2_1", "property": "point defect", "of": {"defect": "Mg on Ga's site"}, "method": {"name": "HSE06 supercell at one k-point, with the atoms held where r²SCAN left them after a search in PBEsol, and corrected for its size", "program": "VASP 6.6.1, with our DFT code for the band gap and the permittivities, and pydefect 0.10.1 for the correction", "known_error": "Only two deep acceptors' levels were checked, which were 0.06 and 0.13 eV deeper than measured; it binds localised holes less deeply than our study in r²SCAN, by up to 2 eV in the widest gaps."}, "notes": ["Charges from +3 to −1 were calculated, in a supercell of 64 atoms whose images lie 10.5 Å apart. There, at one mean-value k-point, away from Γ, VASP relaxed 18 defect structures with PBEsol, and then, with r²SCAN, the best at each charge that the defect held. A relaxation stops, often at its first step in the second functional, once it is predicted to gain under 4 meV more in the first or 8 meV in the second, and that gain is counted. One that runs out of steps may have up to 50 meV left. The size correction (after Kumagai and Oba) uses a static permittivity of 5.3 to 6.8 by axis.", "This Mg has no valence electron left to give once the defect's charge is −1, so at +1 the further holes are on the host's atoms. Only the nearest neighbours are listed, so longer bonds may be left out.", "The remaining notes are on the crystal's structure and ground state.", "The gap in r²SCAN is typically 20 to 30% too narrow, by our tests."], "caution": "Some of these results are doubtful; see the notes after them.", "structure": {"cell": {"a": 5.516, "b": 7.189, "c": 5.284}, "sites": [["Na", "4a", 0.0673, 0.1225, 0], ["Ga", "4a", 0.0639, 0.6262, 0.0159], ["O", "4a", 0.0398, 0.5888, 0.3617], ["O", "4a", 0.1124, 0.1632, 0.4353]], "relaxed_in": "r²SCAN", "starting_structure": "a measured one from the Crystallography Open Database"}, "values": {"host_band_gap_eV": 4.66, "stable_charges": [2, 1, 0, -1], "further_charges_may_be_stable": true, "transition_levels": [{"charges": "+2/+1", "above_valence_band_eV": 0.12, "below_conduction_band_eV": 4.54}, {"charges": "+1/0", "above_valence_band_eV": 0.7, "below_conduction_band_eV": 3.95}, {"charges": "0/-1", "above_valence_band_eV": 1.22, "below_conduction_band_eV": 3.44}]}, "ground_state": {"method": "r²SCAN", "program": "our DFT code", "energy_above_hull_meV_per_atom": 0, "magnetic_order": "none"}, "notes_on_the_results": {"notes": ["VASP then ran HSE06 on four of the defect's structures and on the perfect cell, with the atoms held. Those are the states that were stable in r²SCAN or might become so, and the hybrid hasn't tested any other charge. The valence-band top is the perfect cell's highest level, moved by r²SCAN's step from its k-point to the true top, and the gap of 4.7 eV is HSE06's by our DFT code.", "As the Fermi level rises through the gap, the defect's charge goes from +2 to +1, then 0, then −1. (+2/+1) lies 0.12 eV above the valence-band top and 4.54 eV below the conduction-band bottom. (+1/0) lies 0.70 eV above the valence-band top and 3.95 eV below the conduction-band bottom. (0/−1) lies 1.22 eV above the valence-band top and 3.44 eV below the conduction-band bottom.", "Counting from the valence-band top, the study from r²SCAN's energies, in the same gap, has (0/−1) at 2.07 eV. That study's energy at a charge of 0 isn't plain r²SCAN's, whose self-interaction tends to spread a carrier. The trapped hole's energy is taken from its orbital, as calculated in the same structure without that carrier.", "At a charge of −1, it has 4 O at 1.93 Å, where Ga had 4 O at 1.85 Å. At a charge of 0, with one unpaired electron and 80% of the atoms' spin on one O, it has 4 O at 1.90 to 2.03 Å, where Ga had 4 O at 1.85 Å. At a charge of +1, it has 4 O at 1.85 to 2.13 Å, where Ga had 4 O at 1.85 Å, and one O atom has moved 1.4 Å off its site, and two O have formed a bond of 1.52 Å. At a charge of +2, with one unpaired electron and 92% of the atoms' spin on two O, it has 4 O at 1.86 to 2.19 Å, where Ga had 4 O at 1.85 Å (of which 1 O is now 2.96 Å away), and lies 1.0 Å off the site, and one O atom has moved 1.5 Å off its site, and two O have formed a bond of 1.38 Å.", "At a charge of +2, HSE06 leaves a force of 2.5 eV/Å, net of any in the perfect cell, on an atom, so that state might gain up to some tenths of an eV by relaxing. With self-interaction taken out, the study in r²SCAN traps a hole 2.07 eV from the valence-band top, at a charge of 0. Methods can differ by half an eV or more on such a carrier, even on one structure.", "That near the valence-band top, and at so high a charge, (+2/+1) may not lie in the gap at all, given the error of the correction for the cell's size.", "No starting structure put a second hole into the first one's distortion, so a state with two may lie lower than any here, which would deepen its level or add one.", "In the study in r²SCAN, the last hole at a charge of +2 and +1 is bound hardly more deeply, if at all, than one that traps itself in the perfect crystal, which gains 0.68 eV with its self-interaction avoided. So it may belong or pass to the host, and those charges may not be stable. HSE06 often makes so wide a gap too narrow, by a few tenths of an eV or, in the widest, by over 2 eV, so levels may lie further from one edge or both than is given, and one just inside the true gap may be missed."]}, "run_times": {"this_property": ["Our DFT code, r²SCAN single point (16 atoms, 48 k-points): 7 s on 4 vCPUs (AMD EPYC).", "Our DFT code, HSE06 single point with band energies (16 atoms, 36 k-points, bands at 1 k-point): 28 s on 16 vCPUs (Intel Xeon).", "Our DFT code, r²SCAN single point with band energies (16 atoms, 96 k-points, bands at 4 k-points): 17 s on 4 vCPUs (Intel Xeon 6975P-C).", "Our DFT code, r²SCAN DFPT Γ-point phonons, permittivity and Born charges with their ground state (16 atoms, 48 k-points, further k-points of its own for the field's response): 1.7 min on 4 vCPUs (Intel Xeon 6975P-C).", "pydefect, finite-size charge corrections, 31 runs: 2 to 5 s each on 4 vCPUs, summing to 79 s.", "Its runs, timed or not, include those on the perfect crystal, and the semilocal search for the defect's structures."]}}